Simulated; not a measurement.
{"formula": "Y3Zn2Ga", "space_group": "P4/mmm", "property": "magnetic ground state among collinear orders", "method": {"name": "r²SCAN", "program": "dft", "known_error": "On metals with no moment on V to Ni or in an f shell in our tests, it told rightly whether a magnet has a net moment or is an antiferromagnet in 4 of 7, gave moments to 7 of 18 that have no magnetic order, and made weak magnets' moments several times too large. Its competing phases and elements may have used any of our builds. Put on one zero, their energies agreed within 0.13 meV per atom in nine of ten, but about one magnetic run in fifty ended in another state."}, "caution": "Some of these results are doubtful; see the notes after them.", "values": {"magnetic_order": "none", "kind_of_order_is_decided_in_this_method": true, "net_moment_μB_per_formula_unit": 0.0}, "structure": {"cell": {"a": 3.562, "c": 10.732}, "sites": [["Y", "1a", 0, 0, 0], ["Y", "2g", 0, 0, 0.3319], ["Zn", "2h", 0.5, 0.5, 0.1633], ["Ga", "1d", 0.5, 0.5, 0.5]], "relaxed_in": "r²SCAN", "starting_structure": "a calculated one from the Alexandria database"}, "ground_state": {"method": "r²SCAN", "program": "dft", "energy_above_hull_meV_per_atom": 32}, "notes_on_the_results": {"notes": ["Another structure of this formula, one from Alexandria in space group P-3m1, lies 11 meV per atom below the crystal.", "No lower state came from starting with parallel or opposed spins."]}}